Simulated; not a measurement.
{"formula": "NaAgCu2Se2", "space_group": "P-3m1", "property": "Bader charges", "method": {"name": "r²SCAN, with Bader's analysis of the density", "program": "our DFT code", "known_error": "In our tests on over 100 crystals, our DFT code's and VASP's mean charges of an element differed by 0.01 e in the median, and by about 0.3 e at most, in perchlorates, where our DFT code's match a calculation with all the electrons."}, "notes": ["A Bader charge is not an oxidation state: in a salt it's usually smaller, and in an alloy it also counts how the atoms share the space.", "Our own script averages the atoms' charges, and gives any maximum of the density on a bond between two like atoms of a non-metal or metalloid to those atoms.", "Electrons between the atoms, as in an electride, count as an atom's unless the density has a maximum there.", "The remaining notes are on the crystal's structure and ground state.", "r²SCAN puts Cu's and Ag's filled d levels too high, so such a compound's gap is typically 0.6 to 1.1 eV too narrow, and can close."], "structure": {"cell": {"a": 4.086, "c": 7.81}, "sites": [["Na", "1a", 0, 0, 0], ["Ag", "1b", 0, 0, 0.5], ["Cu", "2d", "1/3", "2/3", 0.3058], ["Se", "2d", "1/3", "2/3", 0.7503]], "relaxed_in": "r²SCAN", "starting_structure": "a calculated one from the Alexandria database"}, "values": {"mean_charges_e": {"Na": 0.86, "Ag": 0.28, "Cu": 0.31, "Se": -0.88}, "mean_basin_volumes_Å3": {"Na": 9.5, "Ag": 17.9, "Cu": 14.4, "Se": 28.3}}, "ground_state": {"method": "r²SCAN", "program": "our DFT code", "energy_above_hull_meV_per_atom": 42, "magnetic_order": "none"}, "run_times": {"this_property": ["Our DFT code, r²SCAN single point with Bader charges (6 atoms, 972 k-points): 22 s on 4 vCPUs (Intel Xeon)."]}}